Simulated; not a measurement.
{"formula": "HoVO4", "space_group": "I4_1/amd", "property": "relaxed structure and ground state", "method": {"name": "r²SCAN", "program": "VASP 6.6.1", "in_general": "The crystal is relaxed with density functional theory in VASP, a plane-wave PAW code, using r²SCAN, a meta-GGA functional, with spin. DFT starts from a learned potential's guess (PET-MAD or PET-OMat) where that lies near the starting structure, and from the starting structure too where the guess goes far. A few collinear magnetic orders are tried wherever a moment survives, and the relaxation keeps the starting symmetry unless such an order lowers it. All this is at 0 K, for perfectly ordered crystals, without zero-point energy, spin–orbit coupling, a Hubbard U or long-range dispersion forces. VASP gives the energies, forces and stresses, and our own optimiser moves the atoms and the cell, with the stress corrected for the finite cutoff.", "caveats": ["Holding 4f in the core leaves false steps in formation energy. Beyond La's own error against measurement, our sesquioxides in plain r²SCAN are bound too weakly by 0.4 eV for each Pr, 0.2 for Nd and 0.1 for Sm, Gd or Lu, and too strongly by 0.1 for Tb to Er and 0.25 for Tm.", "The steps are smaller in halides and alloys. The energy above competing phases mostly cancels these steps. A frozen 4f shell overstates the lanthanides' contraction. In our r²SCAN tests against measured cells, insulators' volumes were typically 2% too large with Pr or Nd and 1 to 2% too small with Dy to Tm, against 0.5% too large with Y, La or Lu.", "Our PAW files hold the 4f electrons of Ho in the core, as those of a trivalent ion, so its 4f moments and levels are left out unless a method treats that shell by name."]}, "notes": ["Ho is calculated as trivalent, with its 4f electrons held in the core, so their moment and levels are left out.", "Holding 4f in the core leaves false steps in formation energy. Beyond La's own error against measurement, our sesquioxides in plain r²SCAN are bound too weakly by 0.4 eV for each Pr, 0.2 for Nd and 0.1 for Sm, Gd or Lu, and too strongly by 0.1 for Tb to Er and 0.25 for Tm. The steps are smaller in halides and alloys. The energy above competing phases mostly cancels these steps. A frozen 4f shell overstates the lanthanides' contraction. In our r²SCAN tests against measured cells, insulators' volumes were typically 2% too large with Pr or Nd and 1 to 2% too small with Dy to Tm, against 0.5% too large with Y, La or Lu."], "structure": {"origin_choice": 2, "cell": {"a": 7.091, "c": 6.258}, "sites": [["Ho", "4a", 0, 0.75, 0.125], ["V", "4b", 0, 0.25, 0.375], ["O", "16h", 0, 0.0651, 0.2006]], "relaxed_in": "r²SCAN", "starting_structure": "a measured one from the Crystallography Open Database", "before_relaxation": {"space_group": "I4_1/amd", "origin_choice": 2, "cell": {"a": 7.121, "c": 6.293}, "sites": [["Ho", "4a", 0, 0.75, 0.125], ["V", "4b", 0, 0.25, 0.375], ["O", "16h", 0, 0.064, 0.203]]}}, "values": {"volume_Å3_per_atom": 13.11, "density_g_per_cm3": 5.91, "band_gap_eV": 3.32, "least_direct_gap_eV": 3.32, "magnetic_order_without_4f_moments": "none"}, "measured": ["Measured at an unlisted temperature: a = 7.121 Å and c = 6.293 Å (Fuess and Kallel, Journal of Solid State Chemistry 5, 11, 1972; COD 1526061). The relaxed volume is 1.4% smaller. In the measured cell, the relaxed fractional coordinates put every atom within 0.02 Å of its measured place."], "notes_on_the_results": {"notes": ["Relaxed HoVO₄: space group I4_1/amd, 12 atoms in the primitive cell, 13.11 Å³ per atom, 5.91 g/cm³", "Neighbours: Ho has 8 O (4 at 2.28 and 4 at 2.42 Å) [distorted HoO₈ triangular dodecahedron]. V has 4 O at 1.71 Å [VO₄ tetrahedron, angles 100 to 114°]. O has 1 V at 1.71 Å and 2 Ho at 2.28 and 2.42 Å. The shortest Ho–V distance is 3.13 Å, Ho–Ho 3.88 Å and V–V 3.88 Å.", "Formation energy: −3.316 eV per atom, from hcp Ho (space group P6_3/mmc; taken without spin, though weak 5d moments would lower it by about 20 meV per atom), bcc V (space group Im-3m) and O₂ molecules.", "Magnetism: no moments survive from a start with parallel spins. Ho's 4f moment is left out, since its 4f electrons are held in the core.", "Band gap (r²SCAN): 3.32 eV, direct, at Γ."]}, "run_times": {"this_calculation": ["VASP, r²SCAN single point, 2 runs (12 atoms): 78 s (5×5×5 k-mesh) and 95 s (3×3×3 k-mesh, spin-polarised, light settings) on 4 vCPUs (AMD EPYC).", "The learned potential PET-OMat, finite-difference Hessian to precondition DFT's relaxation (12 atoms): 9 s on 4 vCPUs (AMD EPYC).", "VASP, r²SCAN relaxation (12 atoms, 3×3×3 k-mesh, 2 steps): 99 s on 4 vCPUs (AMD EPYC).", "VASP, r²SCAN single point with band energies (12 atoms, 4×4×4 k-mesh, bands at 79 k-points): 5.2 min on 4 vCPUs (AMD EPYC).", "Together these used 39 vCPU-minutes."]}}